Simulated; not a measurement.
{"formula": "La2Pt3AuGe4", "space_group": "P-4m2", "property": "electric field gradients and quadrupole couplings", "method": {"name": "r²SCAN", "program": "dft", "known_error": "These runs use's own PAW data, which differ from the ground state's."}, "notes": ["The gradients are for atoms at rest. Vzz is the tensor's principal value of largest size. A coupling is the size of eQVzz/h, for the isotope's tabulated quadrupole moment Q (Stone, IAEA, INDC(NDS)-0833, 2021). A site's number counts its element's sites in the structure's order.", "Spin–orbit coupling is left out, which can move the gradients at and beside Pt and Au. In our tests it moved some heavy elements' by next to nothing, and Bi's in Bi₂Se₃ by over half."], "caution": "Some of these results are doubtful; see the notes after them.", "structure": {"cell": {"a": 4.44, "c": 10.039}, "sites": [["La", "2g", 0, 0.5, 0.2543], ["Pt", "1a", 0, 0, 0], ["Pt", "2g", 0, 0.5, 0.6172], ["Au", "1b", 0.5, 0.5, 0], ["Ge", "1c", 0.5, 0.5, 0.5], ["Ge", "1d", 0, 0, 0.5], ["Ge", "2g", 0, 0.5, 0.8648]], "relaxed_in": "r²SCAN", "starting_structure": "a calculated one from the Alexandria database"}, "values": {"sites": {"La": {"Vzz_1e21_V_per_m2": 2.05, "asymmetry": 0.81, "isotope": "139La", "quadrupole_coupling_size_MHz": 10.2, "highest_NQR_line_MHz": 2.04}, "Pt1": {"Vzz_1e21_V_per_m2": -5.28, "asymmetry": 0.0}, "Pt2": {"Vzz_1e21_V_per_m2": -1.68, "asymmetry": 0.66}, "Au": {"Vzz_1e21_V_per_m2": -5.84, "asymmetry": 0.0, "Vzz_axis": "along c", "isotope": "197Au", "quadrupole_coupling_size_MHz": 77.3, "highest_NQR_line_MHz": 38.6}, "Ge1": {"Vzz_1e21_V_per_m2": -6.76, "asymmetry": 0.0, "isotope": "73Ge", "quadrupole_coupling_size_MHz": 32.1, "highest_NQR_line_MHz": 5.34}, "Ge2": {"Vzz_1e21_V_per_m2": -6.63, "asymmetry": 0.0, "isotope": "73Ge", "quadrupole_coupling_size_MHz": 31.4, "highest_NQR_line_MHz": 5.24}, "Ge3": {"Vzz_1e21_V_per_m2": -1.28, "asymmetry": 0.89, "isotope": "73Ge", "quadrupole_coupling_size_MHz": 6.08, "highest_NQR_line_MHz": 0.945}}}, "ground_state": {"method": "r²SCAN", "program": "dft", "energy_above_hull_meV_per_atom": 17, "magnetic_order": "none"}, "notes_on_the_results": {"notes": ["By Löwdin's projections in the DFT code, Au's d orbitals hold 9.56 electrons, and dxy + dx²−y² − (dxz + dyz)/2 − dz² is +0.02, with z along the axis of Vzz. These counts move charge from anions to cations, so they compare only between sites with like neighbours, and to about 0.03 electron. A positive imbalance makes Vzz more positive, but uneven p orbitals, which aren't counted, often outweigh it.", "The gradient at Pt1 and Pt2 is what is left of large parts that cancel.", "The gradient at Au is less sure than the known error says. Those of linear gold(I) were 11 to 38% too small, and those of square-planar gold(III) up to 1.9 mm/s off, most of all where the measured one is near zero.", "At La, Pt1, Pt2, Ge1, Ge2 and Ge3, a coarser mesh of k-points may change the gradient by up to a quarter, or by 0.04 × 10²¹ V/m² where it is small.", "We haven't compared a gradient at Pt1 and Pt2 with measurement, so the known error doesn't cover it.", "Where the asymmetry is near 1, Vzz's sign and axis say little."]}, "run_times": {"this_property": ["r²SCAN single point with electric field gradients (10 atoms, 2,028 k-points): 4.1 min on 4 vCPUs (Intel Xeon).", "r²SCAN single point with electric field gradients on a coarser k-mesh as a check (10 atoms, 968 k-points): 2.4 min on 4 vCPUs (Intel Xeon).", "r²SCAN single point (10 atoms, 432 k-points): 45 s on 4 vCPUs (AMD EPYC).", "Together these used 29 vCPU-minutes."]}}